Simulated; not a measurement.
{"formula": "SrO", "space_group": "Fm-3m", "property": "the electronic and static permittivities, Born charges and optical vibrations at Γ", "method": {"name": "the dielectric response, starting from the crystal as relaxed in PBE0", "program": "our DFT code", "run_in": "PBE0", "as_run": ["Our DFT code calculated the response to a field and the vibrations at Γ by perturbation theory in PBE0, for the relaxed crystal."], "by_quantity": ["birefringence: PBE0, of the electrons alone, at long wavelengths; in size", "refractive index: PBE0, of the electrons alone, at long wavelengths"], "in_general": "Perturbation theory gives the electronic permittivity and, except in most magnets, the Born charges. Where it can't take the ground state's functional, another stands in. Harmonic vibrations give the ions' part. Against measurements, r²SCAN's electronic permittivity was typically 5% off (HSE06's 2%), at worst 31% high or 66% low, and the top frequency 3%. Across 120 crystals, r²SCAN's static permittivity was typically 4% off below 20, and 21% above. Our DFT code gives the electrons' response and force constants. A repeat uses VASP. Our own scripts take slopes where runs give only forces or Berry phases, impose symmetry and sum rules, find the modes, and apply Gonze and Lee's formulas."}, "notes": ["Our DFT code calculated the response to a field and the vibrations at Γ by perturbation theory in PBE0, for the relaxed crystal."], "structure": {"cell": {"a": 5.153}, "sites": [["Sr", "4a", 0, 0, 0], ["O", "4b", 0.5, 0.5, 0.5]], "relaxed_in": "PBE0", "starting_structure": "a measured one from the Crystallography Open Database"}, "values": {"electronic_permittivity": 3.35, "static_permittivity": 17.4, "refractive_index": 1.831, "birefringence": 0, "lowest_optical_vibration_at_Γ_in_cm⁻¹": 209, "highest_vibration_at_Γ_without_the_longitudinal_shift_in_cm⁻¹": 209, "highest_vibration_at_Γ_with_the_longitudinal_shift_in_cm⁻¹": 475}, "notes_on_the_results": {"notes": ["Electronic permittivity ε∞, with the ions held: 3.35. Well below the gap and above the vibrations, the mean gives a refractive index of 1.831.", "Born charges in e, as means over directions: Sr +2.40, O −2.40.", "Static permittivity, with the ions free and the cell held: 17.4. The ions' part comes from the vibration at 209 cm⁻¹, whose kinetic energy is 85% O and 15% Sr.", "Optical vibrations at Γ, without the longitudinal shift, in cm⁻¹: 209* (×3). Those marked * are infrared-active. With the field that a long polar wave brings, the highest frequency in any direction is 475 cm⁻¹."]}, "run_times": {"this_calculation": ["Our DFT code, PBE0 DFPT Γ-point phonons with their ground state (2 atoms, 7×7×7 k-mesh): 18 s on 16 vCPUs (Intel Xeon).", "Our DFT code, PBE0 single point (2 atoms, 4×4×4 k-mesh): 5 s on 16 vCPUs (Intel Xeon).", "Our DFT code, PBE0 DFPT permittivity and Born charges with their ground state, 2 runs (2 atoms): 3 s (4×4×4 k-mesh) and 7 s (7×7×7 k-mesh) on 16 vCPUs (Intel Xeon).", "Together these used 8.8 vCPU-minutes."]}}